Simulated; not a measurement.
{"formula": "Ca4PdAu", "space_group": "C2/c", "property": "electric field gradients and quadrupole couplings", "method": {"name": "r²SCAN", "program": "our DFT code", "known_error": "These runs use's own PAW data, which differ from the ground state's."}, "notes": ["The gradients are for atoms at rest. Vzz is the tensor's principal value of largest size. A coupling is the size of eQVzz/h, for the isotope's tabulated quadrupole moment Q (Stone, IAEA, INDC(NDS)-0833, 2021). A site's number counts its element's sites in the structure's order.", "Spin–orbit coupling is left out, which can move the gradients at and beside Au. In our tests it moved some heavy elements' by next to nothing, and Bi's in Bi₂Se₃ by over half."], "caution": "Some of these results are doubtful; see the notes after them.", "values": {"sites": {"Ca1": {"Vzz_1e21_V_per_m2": -1.35, "asymmetry": 0.79, "isotope": "43Ca", "quadrupole_coupling_size_MHz": 1.34, "highest_NQR_line_MHz": 0.267}, "Ca2": {"Vzz_1e21_V_per_m2": 2.37, "asymmetry": 0.96, "isotope": "43Ca", "quadrupole_coupling_size_MHz": 2.34, "highest_NQR_line_MHz": 0.452}, "Pd": {"Vzz_1e21_V_per_m2": -6.83, "asymmetry": 0.65, "isotope": "105Pd", "quadrupole_coupling_size_MHz": 109, "highest_NQR_line_MHz": 30.5}, "Au": {"Vzz_1e21_V_per_m2": 8.41, "asymmetry": 0.18, "Vzz_axis": "at 31° to its shortest bond (to Ca)", "isotope": "197Au", "quadrupole_coupling_size_MHz": 111, "highest_NQR_line_MHz": 55.9}}}, "structure": {"cell": {"a": 9.405, "b": 13.646, "c": 6.676, "beta": 124.65}, "sites": [["Ca", "8f", 0.1254, 0.1785, 0.0954], ["Ca", "8f", 0.2001, 0.4417, 0.2645], ["Pd", "4e", 0, 0.0035, 0.25], ["Au", "4e", 0, 0.6349, 0.25]], "relaxed_in": "r²SCAN", "starting_structure": "a calculated one from the Alexandria database"}, "ground_state": {"method": "r²SCAN", "program": "our DFT code", "energy_above_hull_meV_per_atom": 18, "magnetic_order": "none"}, "notes_on_the_results": {"notes": ["By Löwdin's projections in our DFT code, Au's d orbitals hold 9.68 electrons, and dxy + dx²−y² − (dxz + dyz)/2 − dz² is +0.01, with z along the axis of Vzz. These counts move charge from anions to cations, so they compare only between sites with like neighbours, and to about 0.03 electron. A positive imbalance makes Vzz more positive, but uneven p orbitals, which aren't counted, often outweigh it.", "The gradient at Pd is what is left of large parts that cancel. In our repeats of gradients over 0.3 × 10²¹ V/m² that passed our other checks, our DFT code's and VASP's sizes differed by over a quarter at 3 of 36 sites of Pd.", "The gradient at Au is less sure than the known error says. Those of linear gold(I) were 11 to 38% too small, and those of square-planar gold(III) up to 1.9 mm/s off, most of all where the measured one is near zero.", "At Ca1, Ca2 and Pd, a coarser mesh of k-points may change the gradient by up to a quarter, or by 0.04 × 10²¹ V/m² where it is small.", "Where the asymmetry is near 1, Vzz's sign and axis say little."]}, "run_times": {"this_property": ["Our DFT code, r²SCAN single point with electric field gradients (12 atoms, 540 k-points): 2.0 min on 4 vCPUs (Intel Xeon).", "Our DFT code, r²SCAN single point with electric field gradients on a coarser k-mesh as a check (12 atoms, 288 k-points): 2.4 min on 4 vCPUs (Intel Xeon).", "Our DFT code, r²SCAN single point (12 atoms, 288 k-points): 27 s on 16 vCPUs (AMD EPYC).", "Together these used 25 vCPU-minutes."]}}